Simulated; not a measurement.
{"material": "amorphous SiO₂/largely crystalline HfO₂ with an oxide layer of Pr", "family": "dipole layers between amorphous silica and largely crystalline hafnia", "design": {"dopant": "Pr", "codopant": null, "share": 50}, "added_cations_1e14_per_cm2": {"Pr": 7.26}, "method": "Learned potentials made this structure. NEP89 quenched the two films, and PET-MAD relaxed them, and then, with every mass set to 25 u, melted the middle of the stack at 5000 K, held it at 3200 K for 4.5 ps, cooled it to 1400 K in 9 ps and then to 100 K, and relaxed it. r²SCAN in our DFT code at 500 eV (PAW, Γ point, dipole correction) then relaxed it for up to 12 steps, towards 0.12 eV/Å. Atoms tagged 0 stayed where the potentials put them, and those tagged 2 moved as one body. The undoped stacks' and crystalline oxides' values were calculated beforehand in our DFT code, with the same PAW files. A threshold shift is the vacuum step of a blank, which is the same stack with a layer of HfO₂, less this stack's. The learned potential is poor for open 4f shells, so it melted La in place of Pr, and only the DFT relaxation tells the two apart. There Pr is trivalent, with its 4f electrons held in the core, so their levels are left out of the gap.", "check_against_measurements": "This method missed its check: for six elements, differences between mean shifts were 0.32 V off, where 0.25 was allowed and predicting no change gives 0.44. That supports a large change's direction, and not its size. The other quantities are unchecked. No measured shift was compared for Pr.", "limits": "There is no silicon channel, gate metal or fixed charge, and the layer was put at the interface by hand. The potentials have no explicit long-range electrostatics. PET-MAD's energies favour large dipoles more than r²SCAN's do, so it probably exaggerates differences between layers. The slab's free faces can set its gap. The melt's height is fixed by an assumed volume for each oxide, which the added thickness mostly repeats.", "note": "This is one small glass. Its step scatters from glass to glass by 0.6 to 1.2 V, depending on the layer, so only the mean of many is a prediction. A state's shares are as our DFT code divides it among the atoms, and another division would give other shares.", "caution": "Some of these results are doubtful; see the notes after them.", "zero_of_the_shifts": "The blank only adds HfO₂ to HfO₂, which should shift nothing, yet its vacuum step lies 0.26 ± 0.05 V from that of the stack with no layer, for an unknown cause. So the zero of these shifts is unsure by about that much, and those from the blank were mostly more negative than the measured ones.", "threshold_shift_of_all_cells_V": {"mean": -0.682, "standard_error": 0.071, "cells": 128, "mean_from_the_stack_with_no_layer": -0.417}, "r2SCAN": {"vacuum_step_hafnia_less_silica_eV": -0.738, "slab_gap_eV": 4.306, "highest_filled_state_shares": {"O": 0.94, "Si": 0.0, "Hf": 0.05, "Pr": 0.01}, "lowest_empty_state_shares": {"O": 0.41, "Si": 0.0, "Hf": 0.59, "Pr": 0.0}, "threshold_shift_V": -0.627, "largest_force_left_eV_per_angstrom": 0.084, "dopants": {"Pr": {"effective_coordination_number": 6.31, "oxygen_bond_angstrom": 2.472, "share_of_its_oxygens_on_Si": 0.62, "share_of_its_oxygens_on_Hf": 0.5}}, "Si_O_Si_bridges": 39, "oxygens_on_one_Si": 18, "O_O_bonds": 0}, "structure_from_the_learned_potentials": {"cell_angstrom": [10.5, 10.5, 29.0], "elements": "O O O O O Si Si O Si Si Si Si O O O O O O Si O O O Si O Si Si O Si Si O O O O O O Si O O O O Si O O O O Si Si Si O O O Si Si Si O O O O O O O Si O O O Si O O Si Si O O Hf O O O Hf Hf O O O O Hf O O Hf O O Hf O Hf O O O Hf O O O O O Hf Hf O O O O O O O Hf O O O O O O O Hf Hf Hf Hf O O O O O Hf O O Hf Hf O O Hf Hf O O Hf Hf O Hf Hf O O Pr Pr O O O Pr O Pr O Pr O O Pr O O Pr O O Pr O", "tags": "00011101110100101100001110110011101000110001010010101100001001111000111112211211212111211122221112222112222221121112112221112222221211211211122111111111111111111111", "positions_angstrom": [[0.65, 7.372, 8.477], [7.923, 1.244, 8.706], [8.606, 9.774, 5.693], [9.471, 10.008, 12.058], [3.273, 0.738, 10.667], [7.791, 6.737, 9.871], [7.054, 9.508, 6.135], [10.276, 7.98, 13.623], [8.193, 2.791, 9.118], [5.09, 5.421, 14.89], [3.577, 5.791, 7.068], [9.048, 9.061, 13.313], [9.646, 9.429, 8.0], [1.666, 3.479, 5.141], [8.904, 7.924, 9.972], [0.365, 2.667, 7.239], [0.769, 5.09, 9.98], [1.274, 5.795, 15.072], [6.63, 6.561, 6.871], [2.725, 1.775, 6.762], [2.504, 6.864, 6.468], [7.392, 6.573, 8.315], [0.481, 10.202, 11.534], [0.816, 1.218, 11.087], [6.801, 2.569, 11.991], [6.426, 0.661, 8.443], [5.628, 0.31, 9.765], [9.928, 4.488, 10.645], [10.016, 9.482, 6.432], [9.395, 3.806, 5.368], [9.613, 3.113, 9.828], [8.629, 5.44, 10.417], [6.638, 4.019, 12.638], [0.58, 0.2, 6.249], [7.696, 1.651, 13.022], [1.262, 1.297, 7.252], [8.175, 3.65, 7.681], [7.003, 2.709, 5.442], [7.137, 2.902, 10.384], [3.09, 5.083, 11.175], [0.353, 3.848, 6.092], [1.536, 0.612, 8.68], [5.041, 6.431, 7.159], [2.321, 3.015, 9.677], [3.737, 4.37, 6.322], [1.417, 8.337, 13.63], [5.783, 1.675, 5.751], [3.136, 2.977, 5.757], [10.106, 4.42, 12.247], [4.432, 2.27, 5.024], [7.672, 8.266, 13.186], [7.929, 3.869, 6.094], [2.328, 4.662, 9.822], [2.012, 1.463, 10.001], [6.676, 9.743, 7.708], [6.801, 7.912, 5.966], [5.627, 1.62, 7.385], [6.175, 0.134, 5.309], [5.154, 6.261, 13.498], [0.434, 5.36, 6.709], [0.163, 8.031, 6.016], [10.204, 8.478, 9.192], [0.664, 9.159, 10.312], [6.556, 6.853, 10.869], [4.263, 3.977, 14.786], [0.928, 6.899, 6.922], [2.892, 5.455, 8.499], [7.207, 5.324, 5.984], [4.783, 0.433, 11.129], [0.033, 5.312, 15.991], [0.416, 0.673, 16.362], [9.458, 6.491, 16.409], [10.286, 1.055, 18.463], [1.423, 0.254, 21.963], [10.167, 8.359, 23.974], [3.138, 7.976, 20.286], [4.873, 3.691, 19.74], [3.17, 1.67, 22.447], [4.922, 7.807, 18.289], [8.922, 2.495, 18.118], [6.672, 0.3, 23.918], [6.889, 9.939, 19.527], [10.168, 6.919, 22.45], [10.144, 7.368, 20.406], [1.11, 2.122, 14.095], [8.53, 3.465, 19.772], [4.919, 8.033, 22.16], [3.238, 2.115, 20.348], [9.904, 6.171, 18.649], [10.009, 9.918, 19.743], [4.92, 9.507, 23.548], [8.431, 5.505, 21.964], [3.17, 0.301, 23.92], [8.416, 8.031, 22.162], [1.249, 8.731, 19.939], [2.957, 4.659, 19.69], [4.077, 0.88, 14.506], [6.666, 8.359, 23.976], [4.919, 2.785, 22.156], [6.671, 5.55, 23.919], [4.92, 4.256, 23.547], [1.409, 3.516, 20.108], [5.338, 5.197, 18.697], [10.172, 5.55, 23.924], [3.17, 5.552, 23.921], [3.17, 8.361, 23.974], [8.431, 0.253, 21.964], [1.422, 5.504, 21.964], [10.172, 0.299, 23.921], [4.628, 2.323, 15.864], [1.377, 2.403, 18.484], [8.42, 2.782, 22.161], [1.765, 10.27, 18.758], [8.677, 0.024, 17.463], [4.435, 6.237, 16.105], [1.419, 8.032, 22.163], [6.667, 5.222, 15.293], [3.15, 1.185, 18.534], [3.168, 6.921, 22.449], [6.667, 6.92, 22.45], [1.42, 9.506, 23.549], [4.618, 2.676, 17.968], [8.17, 5.134, 18.698], [10.143, 2.068, 20.37], [4.924, 0.258, 21.963], [10.172, 3.109, 23.971], [8.42, 9.505, 23.549], [6.668, 3.111, 23.973], [1.422, 2.782, 22.16], [1.422, 4.255, 23.548], [8.374, 8.769, 20.11], [3.172, 3.11, 23.973], [6.659, 7.542, 20.413], [6.681, 10.478, 17.513], [6.669, 1.672, 22.448], [10.295, 4.65, 19.992], [5.394, 1.684, 11.969], [8.423, 4.256, 23.548], [5.072, 8.79, 19.904], [6.537, 9.09, 16.202], [2.009, 0.631, 14.973], [10.171, 1.669, 22.447], [4.921, 5.506, 21.962], [2.915, 1.509, 16.538], [7.795, 5.745, 13.222], [1.701, 4.488, 13.326], [8.605, 7.849, 18.366], [1.699, 9.023, 15.089], [0.661, 5.005, 17.475], [4.366, 7.14, 11.63], [1.494, 9.794, 12.764], [9.994, 8.841, 16.464], [1.027, 7.634, 18.273], [6.694, 6.553, 17.38], [9.73, 4.19, 15.138], [6.404, 1.392, 16.004], [9.253, 1.979, 15.013], [2.303, 7.218, 12.95], [4.889, 9.586, 12.012], [6.213, 10.214, 14.029], [4.702, 10.424, 18.545], [6.66, 2.81, 20.25], [3.147, 6.303, 17.974], [8.925, 10.042, 14.597]]}, "structure_after_r2SCAN": {"cell_angstrom": [10.5, 10.5, 29.0], "elements": "O O O O O Si Si O Si Si Si Si O O O O O O Si O O O Si O Si Si O Si Si O O O O O O Si O O O O Si O O O O Si Si Si O O O Si Si Si O O O O O O O Si O O O Si O O Si Si O O Hf O O O Hf Hf O O O O Hf O O Hf O O Hf O Hf O O O Hf O O O O O Hf Hf O O O O O O O Hf O O O O O O O Hf Hf Hf Hf O O O O O Hf O O Hf Hf O O Hf Hf O O Hf Hf O Hf Hf O O Pr Pr O O O Pr O Pr O Pr O O Pr O O Pr O O Pr O", "tags": "00011101110100101100001110110011101000110001010010101100001001111000111112211211212111211122221112222112222221121112112221112222221211211211122111111111111111111111", "positions_angstrom": [[0.65, 7.372, 8.477], [7.923, 1.244, 8.706], [8.606, 9.774, 5.693], [9.38, 10.112, 11.909], [3.22, 0.838, 10.651], [7.743, 6.814, 9.856], [7.054, 9.508, 6.135], [10.21, 8.255, 13.672], [8.146, 2.81, 9.118], [5.025, 5.789, 14.71], [3.577, 5.791, 7.068], [8.965, 9.291, 13.247], [9.646, 9.429, 8.0], [1.666, 3.479, 5.141], [8.905, 7.946, 9.968], [0.365, 2.667, 7.239], [0.662, 5.115, 9.884], [1.542, 6.106, 15.375], [6.63, 6.561, 6.871], [2.725, 1.775, 6.762], [2.504, 6.864, 6.468], [7.392, 6.573, 8.315], [0.405, 10.317, 11.452], [0.724, 1.319, 10.982], [6.705, 2.733, 11.909], [6.426, 0.661, 8.443], [5.572, 0.306, 9.728], [9.852, 4.574, 10.661], [10.016, 9.482, 6.432], [9.395, 3.806, 5.368], [9.51, 3.166, 9.907], [8.517, 5.501, 10.447], [6.427, 4.17, 12.504], [0.58, 0.2, 6.249], [7.65, 1.89, 12.946], [1.262, 1.297, 7.252], [8.175, 3.65, 7.681], [7.003, 2.709, 5.442], [7.001, 2.97, 10.279], [2.917, 5.221, 11.188], [0.353, 3.848, 6.092], [1.536, 0.612, 8.68], [5.041, 6.431, 7.159], [2.288, 3.087, 9.634], [3.737, 4.37, 6.322], [1.359, 8.597, 13.634], [5.783, 1.675, 5.751], [3.136, 2.977, 5.757], [10.043, 4.631, 12.254], [4.432, 2.27, 5.024], [7.592, 8.494, 13.15], [7.929, 3.869, 6.094], [2.237, 4.724, 9.82], [1.966, 1.545, 9.966], [6.676, 9.743, 7.708], [6.801, 7.912, 5.966], [5.627, 1.62, 7.385], [6.175, 0.134, 5.309], [5.16, 6.54, 13.278], [0.434, 5.36, 6.709], [0.163, 8.031, 6.016], [10.21, 8.489, 9.192], [0.664, 9.199, 10.299], [6.49, 7.006, 10.821], [4.12, 4.396, 14.604], [0.928, 6.899, 6.922], [2.892, 5.455, 8.499], [7.207, 5.324, 5.984], [4.722, 0.497, 11.08], [0.176, 5.623, 16.096], [0.336, 1.027, 16.179], [9.548, 6.798, 16.335], [10.156, 1.57, 18.232], [1.218, 1.008, 21.689], [9.963, 9.113, 23.699], [2.969, 8.545, 20.035], [4.671, 4.284, 19.474], [2.966, 2.425, 22.173], [4.736, 8.372, 18.0], [8.794, 3.023, 17.785], [6.467, 1.055, 23.644], [6.729, 10.546, 19.26], [9.964, 7.673, 22.176], [9.932, 7.987, 20.148], [1.076, 2.38, 13.872], [8.33, 3.966, 19.468], [4.714, 8.788, 21.886], [3.035, 2.781, 20.054], [9.694, 6.692, 18.536], [9.842, 10.461, 19.466], [4.715, 10.261, 23.274], [8.226, 6.26, 21.69], [2.965, 1.056, 23.646], [8.212, 8.786, 21.888], [1.098, 9.289, 19.678], [2.791, 5.289, 19.429], [4.019, 1.174, 14.395], [6.461, 9.114, 23.702], [4.714, 3.539, 21.882], [6.466, 6.304, 23.645], [4.715, 5.011, 23.273], [1.191, 4.178, 19.687], [5.14, 5.764, 18.412], [9.968, 6.304, 23.649], [2.965, 6.306, 23.647], [2.966, 9.116, 23.7], [8.226, 1.008, 21.69], [1.217, 6.258, 21.69], [9.967, 1.054, 23.647], [4.542, 2.733, 15.634], [1.214, 2.912, 18.171], [8.215, 3.537, 21.887], [1.661, 10.836, 18.588], [8.554, 0.572, 17.15], [4.417, 6.754, 15.823], [1.214, 8.786, 21.889], [6.592, 5.546, 15.127], [3.001, 1.775, 18.282], [2.963, 7.676, 22.175], [6.462, 7.675, 22.176], [1.215, 10.261, 23.275], [4.488, 3.226, 17.695], [7.977, 5.655, 18.448], [9.956, 2.641, 20.064], [4.72, 1.012, 21.689], [9.967, 3.864, 23.697], [8.215, 10.26, 23.275], [6.463, 3.865, 23.698], [1.218, 3.536, 21.886], [1.217, 5.01, 23.274], [8.178, 9.352, 19.819], [2.967, 3.864, 23.699], [6.469, 8.162, 20.122], [6.554, 10.968, 17.252], [6.464, 2.427, 22.174], [9.982, 5.199, 19.934], [5.373, 1.726, 11.912], [8.218, 5.01, 23.274], [4.87, 9.367, 19.59], [6.429, 9.511, 16.019], [1.948, 0.953, 14.818], [9.966, 2.423, 22.173], [4.716, 6.261, 21.688], [2.773, 2.049, 16.288], [7.572, 6.025, 12.941], [1.563, 4.703, 13.481], [8.416, 8.369, 18.081], [1.663, 9.312, 15.066], [0.634, 5.417, 17.682], [4.156, 7.32, 11.514], [1.405, 10.009, 12.717], [9.892, 9.243, 16.313], [0.87, 8.17, 18.048], [6.521, 7.066, 17.126], [10.099, 4.422, 15.183], [6.362, 1.858, 15.751], [9.088, 2.282, 15.037], [2.221, 7.458, 12.951], [4.78, 9.665, 11.981], [6.167, 10.53, 13.87], [4.552, 10.995, 18.242], [6.46, 3.372, 19.992], [2.972, 6.838, 17.614], [8.825, 10.374, 14.438]]}, "notes_on_the_results": {"known_limit": "Where our DFT code holds a lanthanide's 4f shell in the core, it uses pslibrary's PAW files with an added f projector. That projector was set by agreement with VASP, so a repeat in VASP isn't wholly independent. "}, "run_times": ["melt and quench of 2 cells with the learned potential PET-MAD, 64 runs (164 atoms): 1,977 to 4,476 s each on 4 vCPUs (AMD EPYC, Intel Xeon).", "r²SCAN relaxation in our DFT code, 128 runs (164 atoms): 141 to 1,120 s each on 16 vCPUs (AMD EPYC, Intel Xeon).", "HSE06 single point in our DFT code, 4 runs (164 atoms): 504 to 854 s each on 16 vCPUs (AMD EPYC, Intel Xeon)."]}